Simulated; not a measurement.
{"formula": "SrFeGe", "space_group": "P4/nmm", "property": "Bader charges", "method": {"name": "r²SCAN, with Bader's analysis of the density", "program": "our DFT code", "known_error": "In our tests on over 100 crystals, our DFT code's and VASP's mean charges of an element differed by 0.01 e in the median, and by about 0.3 e at most, in perchlorates, where our DFT code's match a calculation with all the electrons."}, "notes": ["A Bader charge is not an oxidation state: in a salt it's usually smaller, and in an alloy it also counts how the atoms share the space.", "Our own script averages the atoms' charges, and gives any maximum of the density on a bond between two like atoms of a non-metal or metalloid to those atoms.", "Electrons between the atoms, as in an electride, count as an atom's unless the density has a maximum there.", "The remaining notes are on the crystal's structure and ground state.", "r²SCAN puts the magnetic metals Cr, Fe and Co too low in energy beside many of their compounds, so one that has been made can seem unstable, most of all where that element is among its competing phases.", "r²SCAN can give a metal moments that are too large, or that the real one lacks, and can choose the wrong order."], "caution": "The crystal's structure or ground state is in some doubt; see the notes after the results.", "structure": {"origin_choice": 2, "cell": {"a": 4.317, "c": 7.321}, "sites": [["Sr", "2c", 0.25, 0.25, 0.3234], ["Fe", "2a", 0.75, 0.25, 0], ["Ge", "2c", 0.25, 0.25, 0.8128]], "relaxed_in": "r²SCAN", "starting_structure": "a guess, made by putting other elements into a known structure and scaling its cell"}, "values": {"mean_charges_e": {"Sr": 1.29, "Fe": 0.17, "Ge": -1.46}, "mean_basin_volumes_Å3": {"Sr": 21.1, "Fe": 15.3, "Ge": 31.8}}, "ground_state": {"method": "r²SCAN", "program": "our DFT code", "energy_above_hull_meV_per_atom": 160, "magnetic_order": "antiferromagnetic"}, "notes_on_the_results": {"notes": ["The remaining notes are on the crystal's structure and ground state.", "In its magnetic order, a distortion strains the crystal by up to 1.4%, which is averaged out in the structure that is given."]}, "run_times": {"this_property": ["Our DFT code, r²SCAN single point with Bader charges (12 atoms, 320 k-points, spin-polarised): 34 s on 16 vCPUs (AMD EPYC)."]}}